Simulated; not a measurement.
{"formula": "KBiP2S6", "space_group": "P2_1", "property": "surface energy and band edges", "of": {"face": "(1 0 0)", "termination": "S, with S at 0.96 Å beneath it as cut"}, "method": {"name": "r²SCAN on a slab, with HSE06 for the band edges that are marked so", "program": "dft", "known_error": "In our tests on ten faces, ionisation energies were on average 0.4 eV off in HSE06 and 0.8 in r²SCAN, and up to 1.1 and 1.7 too low (MgO), and seven faces' affinities 0.3 and 0.4 eV off on average, and up to 0.9 and 1.2; the surface energy is untested."}, "notes": ["The cut isn't flat, but goes round some atoms.", "The cut breaks 5.3 K–S (3.24 to 3.65 Å) and 2.7 Bi–S (2.88 Å) bonds per nm², for the two new faces together.", "The slab is bare and stoichiometric. A learned potential (PET-OMat) chose its cut and starting positions, from which r²SCAN relaxed it, with its middle held. A reconstruction may have been missed.", "The remaining notes are on the crystal's structure and ground state.", "Without spin–orbit coupling, the gap in r²SCAN of a compound of Pb, Bi or Po can be far wider than the real one, as it is in PbTe and Bi₂Te₃.", "With spin–orbit coupling a gap in r²SCAN is usually too narrow, so it needn't be nearer the real one than the gap without."], "values": {"surface_energy_J_per_m2": 0.16, "ionisation_energy_eV": 6.15, "electron_affinity_eV": 3.62, "ionisation_energy_hse06_eV": 6.54, "electron_affinity_hse06_eV": 3.47, "gap_at_face_eV": 2.53, "tensile_surface_stress_averaged_over_directions_N_per_m": 0.1, "outer_atoms_move_out_from_slab_middle_A": {"S": -0.09}}, "structure": {"cell": {"a": 6.69, "b": 7.551, "c": 9.942, "beta": 92.17}, "sites": [["K", "2a", 0.1981, 0, 0.0022], ["Bi", "2a", 0.2931, 0.7408, 0.485], ["P", "2a", 0.187, 0.2894, 0.328], ["P", "2a", 0.2977, 0.5121, 0.2013], ["S", "2a", 0.0741, 0.7033, 0.7521], ["S", "2a", 0.0901, 0.7032, 0.2291], ["S", "2a", 0.1549, 0.4026, 0.5152], ["S", "2a", 0.3265, 0.4279, 0.0159], ["S", "2a", 0.407, 0.1005, 0.3288], ["S", "2a", 0.4492, 0.0897, 0.69]], "relaxed_in": "r²SCAN", "starting_structure": "a measured one from the Crystallography Open Database", "slab": {"atoms": 60, "thickness_A": 20.1, "surface_cell": {"a": 7.55, "b": 9.94, "gamma": 90.0}}}, "ground_state": {"method": "r²SCAN", "program": "dft", "energy_above_hull_meV_per_atom": 0, "magnetic_order": "none"}, "notes_on_the_results": {"notes": ["The values leave out spin–orbit coupling, which takes the crystal's gap from 2.53 to 1.83 eV, and can move both band edges.", "Another cut of this face gives 0.19 J/m²."]}, "run_times": {"this_property": ["The learned potential PET-OMat, first guess at the structure, which DFT may not use (20 atoms): 9 s on 4 vCPUs (AMD EPYC).", "The learned potential PET-OMat, screening and relaxations of candidate slabs, 3 runs (at most 128 atoms): from 81 s (1 face) to 10 min (14 faces) on 16 vCPUs (AMD EPYC), summing to 13 min.", "r²SCAN relaxation in a fixed cell, 8 runs (cell with vacuum): from 2.0 min (40 atoms, 9 k-points, 4 steps) to 9.8 min (60 atoms, 6 k-points, 7 steps) on 16 vCPUs, summing to 38 min.", "r²SCAN single point, 8 runs (cell with vacuum): from 36 s to 84 s (both of those: 60 atoms, 9 k-points) on 16 vCPUs, summing to 7.3 min.", "r²SCAN single point, 7 runs: from 22 s (20 atoms, 3×3×3 k-mesh) to 89 s (40 atoms, 4 k-points, cell with vacuum) on 4 vCPUs, summing to 5.8 min.", "r²SCAN single point with band energies, 4 runs (60 atoms, cell with vacuum): from 3.6 min (9 k-points, bands at 16 k-points) to 6.0 min (9 k-points, bands at 14 k-points) on 16 vCPUs, summing to 20 min.", "r²SCAN single point with band energies, 2 runs (20 atoms, bands at 1 k-point): 23 s (18 k-points) and 30 s (24 k-points) on 4 vCPUs.", "HSE06 single point with band energies (20 atoms, 24 k-points, bands at 4 k-points): 2.9 min on 32 vCPUs (AMD EPYC).", "HSE06 single point, 4 runs (40 atoms, 4 k-points, cell with vacuum): 12 to 18 min each on 16 vCPUs (AMD EPYC), summing to 63 min.", "Together these used 40 vCPU-hours.", "These runs were for 4 cuts of its faces together."]}}